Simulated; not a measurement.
{"formula": "SiC", "space_group": "P6_3mc", "property": "second-order optical susceptibility", "method": {"name": "r²SCAN perturbation theory to third order, for the electrons at low frequency with the ions held", "program": "Our DFT code, with our own scripts for the figures over directions", "known_error": "In our tests on 17 crystals with gaps over 1.5 eV in r²SCAN, a main entry was typically 15% from the one measured with infrared light and at worst 3 times it, in NaNO₂, and small entries were far rougher."}, "notes": ["The response has local fields but no excitons, and keeps r²SCAN's own gap, which is about 3.0 eV on its k-mesh, though a mesh can miss the band edges.", "d is half of χ⁽²⁾, in Voigt's notation with x along a and z along c. Symmetry, and Kleinman's at low frequency, gives the entries that aren't listed, and all change sign in the inverted crystal.", "A powder's d is Kurtz and Perry's root mean square over orientations, which ignores phase matching. The largest d is a size, without its sign.", "The remaining notes are on the crystal's structure and ground state.", "A crystal with this formula and space group has been made, but this one began from another, predicted structure, and needn't have the same arrangement of atoms.", "The gap in r²SCAN is typically 20 to 30% too narrow, by our tests."], "caution": "The crystal's structure or ground state is in some doubt; see the notes after the results.", "structure": {"cell": {"a": 3.078, "c": 10.076}, "sites": [["Si", "2a", 0, 0, 0], ["Si", "2b", "1/3", "2/3", 0.25], ["C", "2a", 0, 0, 0.1874], ["C", "2b", "1/3", "2/3", 0.4381]], "relaxed_in": "r²SCAN", "starting_structure": "a calculated one from the Alexandria database"}, "values": {"powder_d_pm_per_V": 5.79, "largest_d_with_pump_and_harmonic_polarised_alike_pm_per_V": 8.91, "light_polarised_for_that_d": "along c", "d_pm_per_V": {"d33": 8.91, "d31": -5.76}, "refractive_indices_for_light_polarised": {"across c": 2.556, "along c": 2.606}, "miller_ratio_pm_per_V": 0.033}, "measured": ["Measured: refractive index 2.561 (4-layer polytype, in the basal plane, 300 K, Cauchy fit).", "Measured: refractive index 2.7119 (4-layer polytype, at 589.3 nm, along c, 300 K, Shaffer's dispersion data).", "Measured: refractive index 2.6508 (4H, at 616 nm, in the basal plane, prism).", "Measured: refractive index 2.7033 (4H, at 616 nm, along c, prism).", "Measured: refractive index 2.6588 (4-layer polytype, at 589.3 nm, in the basal plane, 300 K, Shaffer's dispersion data).", "Measured: refractive index 2.712 (4H, along c)."], "ground_state": {"method": "r²SCAN", "program": "our DFT code", "energy_above_hull_meV_per_atom": 0, "magnetic_order": "none"}, "notes_on_the_results": {"notes": ["Miller's ratio is the powder's d over the cube of the mean linear susceptibility. The run bounds its own numerical error at 0.08 pm/V in an entry of d.", "The remaining notes are on the crystal's structure and ground state.", "Another structure of this formula is level with the crystal within the error of its estimate. The estimate rests on a stored DFT result in VASP's r²SCAN, shifted by a fit to the scale of our DFT code's r²SCAN. Only the shift depends on a structure that a learned potential relaxed."]}, "run_times": {"this_property": ["Our DFT code, r²SCAN DFPT Raman tensors and χ⁽²⁾ with their ground state (8 atoms, 50 k-points, 576-point k-mesh for the field's response in a reduced basis): 2.3 min on 16 vCPUs (Intel Xeon)."]}}